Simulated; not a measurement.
{"formula": "Pd2RhGe", "space_group": "Fmmm", "property": "orbital make-up of the electronic states", "method": {"name": "r²SCAN, with Löwdin's projections of the states", "program": "our DFT code", "known_error": "In our tests on 61 crystals, our DFT code and VASP agreed within 0.05 eV on a centre and 1 point on a share nine times in ten, but another choice of orbitals often changes a share by 10 to 60% of itself, and typically moves a centre by 0.1 eV, or by 0.3 for an early metal's d and 0.7 for a metal's p."}, "notes": ["Our DFT code projects the states on free atoms' orbitals, made orthogonal by Löwdin's method, and our own script averages over energy, so counts and shares are approximate.", "A shell's centre is the mean energy of the middle 80% of its filled states, over all its element's atoms, and its marks are the means around their 10% and 90% points. Its count includes its share of the bonds, so a formally empty shell has one too.", "Energies are from the Fermi level, and states are counted down to −12 eV, or −17 for Ge 4s and Ge 4p. A shell may have gaps between its marks, so its centre is a mean and needn't be a level. Weight in a distant band can pull a mark far out, and the centre too.", "Densities of states are of both spins, and are converged to about 5%, except beside narrow peaks and in dips. Those at the Fermi level are averaged over about 0.1 eV, so beside a steep edge they take in its tail.", "The rest of the states lies in shells that aren't named, such as most elements' outer s, or in no orbital, as between the atoms. Most metals' empty p shells aren't projected on, so their neighbours' counts and shares take in part of that weight."], "values": {"filled_shells": {"Pd 4d": {"electrons_per_atom": 9.3, "centre_eV": -3.17, "lower_mark_eV": -5.2, "upper_mark_eV": -1.1}, "Rh 4d": {"electrons_per_atom": 8.4, "centre_eV": -2.44, "lower_mark_eV": -5.0, "upper_mark_eV": -0.6}, "Ge 4s": {"electrons_per_atom": 1.4, "centre_eV": -9.38, "lower_mark_eV": -10.7, "upper_mark_eV": -2.4}, "Ge 4p": {"electrons_per_atom": 2.6, "centre_eV": -4.53, "lower_mark_eV": -6.1, "upper_mark_eV": -1.6}}, "states_at_the_fermi_level_per_eV_per_atom": 0.6, "mean_states_per_eV_per_atom_in_ranges_from_the_fermi_level": {"−1.5 to 0 eV": 1.05, "−0.3 to 0 eV": 0.58, "0 to 0.3 eV": 0.71, "0 to 1.5 eV": 0.4}, "shares_at_the_fermi_level_percent": {"Rh 4d": 47, "Pd 4d": 35, "Ge 4p": 8, "Ge 4s": 4, "the rest": 7}, "states_at_the_fermi_level_per_eV_per_atom_of_its_element": {"Pd 4d": 0.42, "Rh 4d": 1.12, "Ge 4s": 0.089, "Ge 4p": 0.18}}, "structure": {"cell": {"a": 7.479, "b": 7.762, "c": 8.039}, "sites": [["Pd", "8f", 0.25, 0.25, 0.25], ["Pd", "8h", 0, 0.1874, 0], ["Rh", "8g", 0.3145, 0, 0], ["Ge", "8i", 0, 0, 0.2519]], "relaxed_in": "r²SCAN", "starting_structure": "a calculated one from the Alexandria database"}, "ground_state": {"method": "r²SCAN", "program": "our DFT code", "energy_above_hull_meV_per_atom": 71, "magnetic_order": "none"}, "notes_on_the_results": {"notes": ["Within 1.5 eV of the Fermi level the density of states, per eV and atom and averaged over about 0.1 eV, is highest (1.62) at −1.40 eV. Within 1.5 eV of the Fermi level it is lowest (0.19) at +0.50 eV."]}, "run_times": {"this_property": ["Our DFT code, r²SCAN single point with density of states (8 atoms, 9×9×9 k-mesh, 16×16×16 k-mesh for the density of states): 30 s on 16 vCPUs (AMD EPYC)."]}}